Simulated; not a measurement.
{"formula": "Ca3In2Si3O12", "space_group": "Ia-3d", "property": "vacancy", "of": {"defect": "Ca vacancy", "charge": 0}, "method": {"name": "r²SCAN supercell, relaxed in a fixed cell", "program": "dft", "known_error": "In 25 pure metals the vacancy's energy was 0.3 eV from the measured one on average and up to 1.1 eV off, and five vacancies other than O's in compounds with a gap were 0.2 to 1.1 eV too low; no alloy or metallic compound was checked, and of magnetic compounds only two oxides, whose O vacancies were 0.3 and 0.9 eV too high."}, "notes": ["It is in a supercell of 80 atoms that repeats every 10.7 Å.", "In the compound the chemical potential of Ca is at most its element's, and wherever it is lower, the vacancy costs less by as much.", "Only the neutral defect was calculated, though in a crystal with a gap a charged one may cost less.", "The remaining notes are on the crystal's structure and ground state.", "The gap in r²SCAN is typically 20 to 30% too narrow, by our tests."], "caution": "Some of these results are doubtful; see the notes after them.", "structure": {"cell": {"a": 12.331}, "sites": [["Ca", "24c", 0.125, 0, 0.25], ["In", "16a", 0, 0, 0], ["Si", "24d", 0.375, 0, 0.25], ["O", "96h", 0.0404, 0.0528, 0.6611]], "relaxed_in": "r²SCAN", "starting_structure": "a calculated one from the Materials Project"}, "values": {"formation_energy_with_its_atom_put_in_its_element_eV": 10.7, "the_same_with_no_atom_moved_eV": 11.31, "element_as": "fcc Ca (space group Fm-3m)", "change_of_net_moment_muB": 2.0}, "ground_state": {"method": "r²SCAN", "program": "dft", "energy_above_hull_meV_per_atom": 0, "magnetic_order": "none"}, "notes_on_the_results": {"notes": ["Those differ slightly, which adds to the error of any difference between the runs, and can by itself fail a check.", "Relaxing moves the nearest atoms: 8 O by 0.10 Å outwards.", "The crystal's gap in r²SCAN is 4.57 eV, and the vacancy leaves 2.0 empty states in it, about 0.4 eV above the valence band. Its filled levels lie up to about 0.1 eV above the valence band.", "Many real oxides, nitrides and halides trap a hole on one or two anions beside a cation's vacancy, and a functional without exact exchange tends to spread it. So such a vacancy's empty levels may lie much deeper in the gap, and nothing here shows that it is a shallow acceptor.", "A learned potential (PET-OMat) gave DFT its first guess, and found no other low minimum by pushing the atoms around this vacancy. Four further starting structures for DFT had a new bond between two of the vacancy's anions. Those gave no clearly lower form. Also relaxed: the same site from a starting structure with bonded anions, 0.22 eV higher (its largest move is O's 0.73 Å, its shortest new contact is O–O at 1.48 Å and its highest filled level lies about 0.3 eV above the valence band)."]}, "run_times": {"this_property": ["The learned potential PET-OMat, relaxations of a supercell with a vacancy (79 atoms, 1 defect position): 86 s on 16 vCPUs (Intel Xeon).", "r²SCAN relaxation in a fixed cell, 10 runs (2×2×2 k-mesh): from 19 s (80 atoms, 5 steps) to 74 s (79 atoms, spin-polarised, 8 steps) on 16 vCPUs, summing to 8.4 min.", "r²SCAN single point, 13 runs: from 11 s (80 atoms, 3×3×3 k-mesh) to 44 s (79 atoms, 2×2×2 k-mesh, spin-polarised) on 16 vCPUs (AMD EPYC), summing to 6.3 min.", "r²SCAN single point (80 atoms, 2×2×2 k-mesh): 30 s on 4 vCPUs (Intel Xeon).", "r²SCAN single point, 8 runs (79 atoms, 2×2×2 k-mesh, spin-polarised): 81 s to 6.3 min each on 16 vCPUs (AMD EPYC), summing to 32 min.", "Together these used 13 vCPU-hours.", "Its runs, timed or not, include those on the perfect crystal, but not any shared ones behind its element's energy."]}}